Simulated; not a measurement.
{"formula": "PaNi2H6", "space_group": "P6/mmm", "property": "magnetic ground state among collinear orders", "method": {"name": "r²SCAN", "program": "dft", "known_error": "On compounds of Ce, Yb and the actinides in our tests, it told rightly whether a magnet has a net moment or is an antiferromagnet in 29 of 41, and gave moments to 30 of 43 that have no magnetic order. Its competing phases and elements may have used any of our builds. Put on one zero, their energies agreed within 0.13 meV per atom in nine of ten, but about one magnetic run in fifty ended in another state."}, "notes": ["The moments are spins alone, and a site's is that within a sphere whose radius is about 0.4 of its atom's shortest bond.", "The values with spin–orbit coupling rest on a further run, with no atom moved and the spins started along c. All the others leave it out.", "The polarisation is averaged over about 0.1 eV.", "Moments that are too large can reverse the polarisation's sign, as they do in iron.", "Few compounds of Pa have been made, so a missing competing phase is likelier than usual.", "A partly filled 5f shell has several states in r²SCAN, and a calculation can end in one that is up to 0.1 eV per atom above the lowest, with another gap and another ranking of the magnetic orders. In our tests, r²SCAN's volumes for metals with moments on uranium, plutonium or americium ran from 6% too small to 15% too large.", "In our tests r²SCAN made most magnetic metals' net moments too large, a few by over half. A weak moment can be several times too large, and even a large one may not be real.", "DFT can miss strong correlation in the 5f bands of protactinium, so the real states at the Fermi level may be quite different."], "caution": "Some of these results are doubtful; see the notes after them.", "structure": {"cell": {"a": 4.356, "c": 4.135}, "sites": [["Pa", "1a", 0, 0, 0], ["Ni", "2d", "1/3", "2/3", 0.5], ["H", "6i", 0.5, 0, 0.2452]], "relaxed_in": "r²SCAN", "starting_structure": "a calculated one from the Alexandria database"}, "values": {"magnetic_order": "ferromagnetic", "kind_of_order_is_decided_in_this_method": true, "net_moment_μB_per_formula_unit": 1.47, "magnetisation_T": 0.25, "site_moments_μB": {"Pa": 0.79, "Ni": 0.11}, "spin_polarisation_at_fermi_level_percent": 66, "with_spin_orbit": {"sizes_of_spin_moments_μB": {"Pa": 0.71}, "net_spin_moment_μB_per_formula_unit": 1.42}, "without_it_on_the_same_k_points": {"sizes_of_spin_moments_μB": {"Pa": 0.81}, "net_spin_moment_μB_per_formula_unit": 1.5}, "list_of_orders": [{"order": "parallel spins", "energy_meV_per_magnetic_atom": 0}, {"order": "spins opposed in none of the Pa–Pa pairs at 4.14 Å and 1/3 at 4.36 Å", "energy_meV_per_magnetic_atom": 9.4}, {"order": "spins opposed in none of the Pa–Pa pairs at 4.14 Å and 2/3 at 4.36 Å", "energy_meV_per_magnetic_atom": 19.6}, {"order": "spins opposed in all of the Pa–Pa pairs at 4.14 Å and 2/3 at 4.36 Å", "energy_meV_per_magnetic_atom": 88}]}, "ground_state": {"method": "r²SCAN", "program": "dft", "energy_above_hull_meV_per_atom": 0}, "notes_on_the_results": {"notes": ["By their coarse meshes of k-points, the list's energies can be several meV off.", "The moments on protactinium are the spins alone, without the orbital moment, which opposes the spin and is usually as large or larger. The real moments on protactinium, and their order, may be quite different, and in many such metals they vanish.", "This is the lowest state found from 11 collinear starts. The list's distances and energies, per Pa, are from rougher runs with fewer k-points, on the structure relaxed from parallel spins. With the two compared states relaxed and with the full k-points, the best other state of short period (spins opposed in none of the pairs at 4.14 Å and 2/3 at 4.36 Å) lies 19.1 meV per Pa higher. An order that turns over less often, as with two layers up and two down, or unevenly, as with one spin in four, lies closer to parallel spins, at +7.4 meV per Pa with the full k-points, but isn't counted as the best other state. The list leaves out further states, from +97 up.", "Spin–orbit coupling takes the ground state's density of states at the Fermi level from 0.22 to 0.27 per eV per atom."]}}